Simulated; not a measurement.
{"formula": "HfSi2", "space_group": "Cmcm", "property": "lattice thermal conductivity", "of": {"temperature_K": 300}, "method": {"name": "the phonons' Boltzmann equation with three-phonon, four-phonon and isotope scattering but none by electrons, and wave-like tunnelling between branches, on forces from r²SCAN", "program": "The DFT code, phono3py 4.13 and FourPhonon 1.3, with our own scripts for the force constants", "known_error": "In our test on six metals, against the lattice's part in published calculations that have the electrons' scattering, three came within 15% and three were about 2 to 4 times too high, and four carbides and nitrides that we checked for their high values were 4 to 9 times too high."}, "notes": ["The conductivity is a mean over directions, for the perfect lattice as it is at 0 K, whether or not that survives to this temperature.", "The force constants were fitted to the forces in 156 randomly displaced supercells, without the long-range forces of Born charges, which need a gap.", "In r²SCAN the crystal has no gap, or one of under 0.1 eV. Heat that electrons carry, which is most of a good metal's, is left out, and so is their scattering of phonons. In our test, InAs, InSb and black phosphorus, whose calculated gaps are under 0.1 eV, came within 13% of their measured conductivities. Cu, TiC and θ-TaN came within 15% of the lattice's part in published calculations that have that scattering, but W was 4 times as high. Al was about 2 to 3.5 times as high as published even without it. TiN, HfN, TaC and NbC, which were checked for their high values, were 4 to 9 times as high as published lattice parts.", "The strongest bonds set the cubic forces' share, which says little of a loosely held atom.", "The carriers' medians are weighted by the heat that each mode carries, and that of the free path needn't be the product of the other two. These medians follow whichever modes still carry the heat, so more scattering can raise them.", "The carriers' speed along a direction is only its part that way, and the figures that name no direction are of the mean.", "Branches are counted from the lowest at each wavevector.", "The phonons' mesh has 2,890 wavevectors, and a listed mode's share of the heat is that of all its equivalent wavevectors together. The modes nearest Γ also stand for the longer waves that the mesh misses, so their shares, and those of the lowest frequencies, depend on the mesh.", "Tunnelling between branches is in the conductivity, and is left out of the shares of the heat and of the medians. Tunnelling isn't calculated again for any figure in grains, with one isotope or without four-phonon scattering.", "The grains' walls are taken to scatter every phonon.", "The heat capacity and the diffusivity too are the vibrations' alone.", "The supercells' electrons are smeared by 0.2 eV, which weakens any anomaly that comes from the Fermi surface.", "Wavevectors q are in the reciprocal axes of the conventional cell.", "The values leave out spin–orbit coupling."], "values": {"conductivity_W_per_m_K": 21, "conductivity_by_axis_W_per_m_K": {"a": 23, "b": 12, "c": 28}, "isotopically_pure_conductivity_W_per_m_K": 21, "conductivity_in_100_nm_grains_W_per_m_K": 12, "lattice_thermal_diffusivity_mm2_per_s": 9.3, "isochoric_heat_capacity_MJ_per_m3_K": 2.25, "heat_carriers": {"median_free_path_nm": 73, "median_speed_km_per_s": 3.1, "median_lifetime_ps": 23, "percent_of_heat_capacity_that_carries_half_the_heat": 1.8}, "heat_carriers_along_the_best_direction": {"median_speed_km_per_s": 2.4, "median_lifetime_ps": 18, "percent_of_heat_capacity_that_carries_half_the_heat": 1.8}, "heat_carriers_along_the_worst_direction": {"median_speed_km_per_s": 2.5, "median_lifetime_ps": 42, "percent_of_heat_capacity_that_carries_half_the_heat": 0.33}, "frequency_below_which_heat_is_carried_cm-1": {"50%": 78, "90%": 247}, "percent_of_heat_by_frequency_cm-1": {"0 to 50": 29, "50 to 100": 34, "100 to 150": 20, "150 to 200": 0, "200 to 250": 8, "250 to 300": 6, "over 300": 3}, "percent_of_heat_by_branch": {"1": 28, "2": 17, "3": 28, "4": 4, "5": 5, "6": 2, "7 to 18": 17}, "modes_that_carry_the_most_heat": [{"branch": 3, "at": "q = (1/17, 0, 0)", "equivalent_wavevectors": 2, "frequency_cm-1": 30, "speed_km_per_s": 5.5, "lifetime_ps": 290, "percent_of_heat": 2.5}, {"branch": 3, "at": "q = (0, 0, 1/17)", "equivalent_wavevectors": 2, "frequency_cm-1": 32, "speed_km_per_s": 5.9, "lifetime_ps": 250, "percent_of_heat": 2.5}, {"branch": 3, "at": "q = (0, 1/5, 0)", "equivalent_wavevectors": 2, "frequency_cm-1": 22, "speed_km_per_s": 4.7, "lifetime_ps": 340, "percent_of_heat": 1.7}, {"branch": 3, "at": "q = (0, 1/5, 1/17)", "equivalent_wavevectors": 4, "frequency_cm-1": 41, "speed_km_per_s": 5.7, "lifetime_ps": 100, "percent_of_heat": 1.6}, {"branch": 3, "at": "q = (1/17, 1/5, 0)", "equivalent_wavevectors": 4, "frequency_cm-1": 40, "speed_km_per_s": 5.6, "lifetime_ps": 100, "percent_of_heat": 1.4}, {"branch": 1, "at": "q = (1/17, 0, 1/17)", "equivalent_wavevectors": 4, "frequency_cm-1": 24, "speed_km_per_s": 3.1, "lifetime_ps": 220, "percent_of_heat": 1.0}, {"branch": 3, "at": "q = (1/17, 1/5, 1/17)", "equivalent_wavevectors": 8, "frequency_cm-1": 53, "speed_km_per_s": 5.8, "lifetime_ps": 35, "percent_of_heat": 1.0}, {"branch": 1, "at": "q = (0, 1/5, 1/17)", "equivalent_wavevectors": 4, "frequency_cm-1": 22, "speed_km_per_s": 3.2, "lifetime_ps": 170, "percent_of_heat": 0.8}], "heat_capacity_weighted_anharmonic_linewidth_percent_of_frequency": 0.89, "cubic_forces_at_classical_thermal_displacements_percent_of_harmonic": 14, "four_phonon_percent_of_heat_carrying_phonons_scattering": 4, "tunnelling_percent_of_conductivity": 1}, "measured": ["Measured: thermal conductivity 18 W/(m K) (298 K)."], "structure": {"cell": {"a": 3.655, "b": 14.589, "c": 3.642}, "sites": [["Hf", "4c", 0, 0.1058, 0.25], ["Si", "4c", 0, 0.4469, 0.25], ["Si", "4c", 0, 0.7498, 0.25]], "relaxed_in": "r²SCAN", "starting_structure": "a measured one from the Crystallography Open Database"}, "ground_state": {"method": "r²SCAN", "program": "dft", "energy_above_hull_meV_per_atom": 10, "magnetic_order": "none"}, "notes_on_the_results": {"notes": ["The conductivity would be 7% higher without four-phonon scattering, and 4% lower in the relaxation-time approximation.", "Our own correction for the longest sound waves, which phono3py's mesh samples poorly, gives 8% of the conductivity.", "A separate calculation of its harmonic spectrum, by frozen waves, found no imaginary mode at its own wavevectors."]}, "run_times": {"this_property": ["Drawing of randomly displaced supercells: 1 s on 4 vCPUs (Intel Xeon).", "r²SCAN single point, 158 runs: from 6 s (18 atoms, 63 k-points) to 38 s (30 atoms, 100 k-points) on 16 vCPUs (AMD EPYC), summing to 44 min.", "r²SCAN single point, 2 runs (18 atoms, 45 k-points): 27 to 28 s each on 4 vCPUs (AMD EPYC).", "phono3py and FourPhonon, phonon Boltzmann transport with three-phonon scattering and randomly sampled four-phonon processes, after a fit of force constants to given forces (6 atoms, 2,890 three-phonon q-points): 11 min on 16 vCPUs (AMD EPYC).", "Together these used 15 vCPU-hours."]}}